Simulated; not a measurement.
{"formula": "Zr2TiNi3PdAs4", "space_group": "Pm", "property": "relaxed structure and formation energy", "method": {"name": "r²SCAN", "program": "dft", "known_error": "On compounds other than oxides and halides in our tests, it missed measured formation enthalpies by 0.06 eV per atom and volumes by 1.6% on average. Its competing phases and elements may have used any of our builds. Put on one zero, their energies agreed within 0.13 meV per atom in nine of ten, but about one magnetic run in fifty ended in another state."}, "notes": ["A learned potential took the relaxation's first steps, and DFT finished it. No distortion of lower symmetry was looked for, except any that an order of spins or orbitals brings, so the crystal may be unstable against one.", "The hull is built from a list of measured and predicted phases of these elements, in the same method. Most of those were relaxed by a learned potential and then loosely by DFT, which in a few left the potential's cell as it was.", "In our tests the cohesive energies of 22 transition metals missed by 0.4 eV per atom on average, and a compound carries its elements' errors in proportion.", "The states at the Fermi level are averaged over about 0.1 eV.", "A label such as Zr1 counts that element's sites, in the structure's order.", "The formation energy is relative to ω-Zr (lower in r²SCAN than its usual form), ω-Ti (lower in r²SCAN than its usual form), ferromagnetic fcc Ni, fcc Pd (ferromagnetic in r²SCAN, unlike the real metal; the moments lower that metal by about 10 meV per Pd atom) and black As (not its usual form).", "Our list of phases has no other structure of this formula, so none was compared."], "structure": {"cell": {"a": 6.35, "b": 3.78, "c": 7.374, "beta": 90.9}, "sites": [["Zr", "1a", 0, 0, 0], ["Zr", "1b", 0.0683, 0.5, 0.3735], ["Ti", "1a", 0.5004, 0, 0.873], ["Ni", "1a", 0.3852, 0, 0.2494], ["Ni", "1b", 0.1785, 0.5, 0.7472], ["Ni", "1b", 0.6724, 0.5, 0.1297], ["Pd", "1a", 0.9017, 0, 0.624], ["As", "1a", 0.3131, 0, 0.5706], ["As", "1a", 0.7551, 0, 0.3055], ["As", "1b", 0.3038, 0.5, 0.0595], ["As", "1b", 0.7644, 0.5, 0.814]], "relaxed_in": "r²SCAN", "before_relaxation": {"source": "a calculated one from the Open Quantum Materials Database", "space_group": "Pm", "cell": {"a": 6.352, "b": 3.8, "c": 7.427, "beta": 90.81}, "sites": [["Zr", "1a", 0, 0, 0], ["Zr", "1b", 0.0715, 0.5, 0.372], ["Ti", "1a", 0.5007, 0, 0.8735], ["Ni", "1a", 0.3866, 0, 0.2483], ["Ni", "1b", 0.1815, 0.5, 0.7461], ["Ni", "1b", 0.6754, 0.5, 0.13], ["Pd", "1a", 0.9006, 0, 0.6239], ["As", "1a", 0.3181, 0, 0.5693], ["As", "1a", 0.7572, 0, 0.3068], ["As", "1b", 0.3045, 0.5, 0.0583], ["As", "1b", 0.764, 0.5, 0.8126]]}}, "values": {"formation_energy_eV_per_atom": -0.825, "energy_above_hull_meV_per_atom": 37, "cohesive_energy_eV_per_atom": 4.97, "band_gap_eV": 0.0, "states_at_fermi_level_per_eV_per_atom": 0.15, "unenhanced_sommerfeld_coefficient_mJ_per_K2_per_mol_of_atoms": 0.34, "density_g_per_cm3": 7.62, "volume_Å3_per_atom": 16.09, "magnetic_order": "none", "dimensions_of_bonding": 3, "is_polar": true, "nearest_neighbours_Å": {"Ni–As": 2.35, "Pd–As": 2.51, "Ti–As": 2.51, "Zr–As": 2.73}, "neighbours": {"Zr1": "5 As (2 at 2.73 and 3 at 2.76 Å), 1 Pd at 2.83 Å, 5 Ni (2 at 2.90, 2 at 2.98 and 1 at 3.04 Å), 2 Ti at 3.29 and 3.33 Å and 2 Zr at 3.36 Å", "Zr2": "5 As (3 at 2.78 and 2 at 2.83 Å), 4 Ni (1 at 2.83, 2 at 2.92 and 1 at 3.07 Å), 2 Pd at 2.86 Å and 2 Zr at 3.36 Å [1 more As at 3.80 Å]", "Ti": "5 As (1 at 2.51, 2 at 2.57 and 2 at 2.66 Å), 5 Ni (3 at 2.88 and 2 at 2.92 Å), 1 Pd at 3.16 Å and 2 Zr at 3.29 and 3.33 Å [1 more As at 3.55 Å]", "Ni1": "4 As (1 at 2.38, 2 at 2.40 and 1 at 2.42 Å), 2 Ni at 2.78 Å, 1 Ti at 2.88 Å and 3 Zr (2 at 2.92 and 1 at 3.04 Å)", "Ni2": "4 As (1 at 2.42, 2 at 2.46 and 1 at 2.68 Å), 2 Pd at 2.73 Å, 3 Zr (1 at 2.83 and 2 at 2.90 Å) and 2 Ti at 2.92 Å [NiAs₄ tetrahedron, uneven bonds, angles 98 to 117°]", "Ni3": "4 As (2 at 2.35, 1 at 2.39 and 1 at 2.41 Å), 2 Ni at 2.78 Å, 2 Ti at 2.88 Å and 3 Zr (2 at 2.98 and 1 at 3.07 Å)", "Pd": "4 As (1 at 2.51, 2 at 2.52 and 1 at 2.65 Å), 2 Ni at 2.73 Å, 3 Zr (1 at 2.83 and 2 at 2.86 Å) and 1 Ti at 3.16 Å [PdAs₄ tetrahedron, angles 97 to 116°]", "As1": "3 Ni (1 at 2.42 and 2 at 2.46 Å), 1 Ti at 2.51 Å, 1 Pd at 2.65 Å and 2 Zr at 2.83 Å", "As2": "3 Ni (2 at 2.35 and 1 at 2.38 Å), 1 Pd at 2.51 Å and 3 Zr (1 at 2.76 and 2 at 2.78 Å)", "As3": "4 Ni (1 at 2.39, 2 at 2.40 and 1 at 2.42 Å), 2 Ti at 2.66 Å and 3 Zr (2 at 2.73 and 1 at 2.78 Å)", "As4": "2 Ni at 2.41 and 2.68 Å, 2 Pd at 2.52 Å, 2 Ti at 2.57 Å and 2 Zr at 2.76 Å"}, "shortest_distances_of_other_pairs_Å": {"Ti–Ti": 3.78, "Pd–Pd": 3.78}, "lowest_mixture_of_other_formulas": [{"formula": "Zr2Ni3As3", "space_group": "Pnma", "share_of_atoms": 0.367, "formation_energy_eV_per_atom": -0.861, "structure_is_from": "OQMD"}, {"formula": "Ti3Ni4As4", "space_group": "Pm", "share_of_atoms": 0.333, "formation_energy_eV_per_atom": -0.76, "structure_is_from": "OQMD"}, {"formula": "Zr3Pd4As4", "space_group": "Pm", "share_of_atoms": 0.212, "formation_energy_eV_per_atom": -0.934, "structure_is_from": "OQMD"}, {"formula": "Zr2NiAs2", "space_group": "P6_3/mmc", "share_of_atoms": 0.069, "formation_energy_eV_per_atom": -1.142, "structure_is_from": "the Materials Project"}, {"formula": "ZrPd3", "space_group": "P6_3/mmc", "share_of_atoms": 0.018, "formation_energy_eV_per_atom": -0.847, "structure_is_from": "the Materials Project"}], "energy_above_that_mixture_meV_per_atom": 37}, "notes_on_the_results": {"notes": ["Through its 5 As, Zr1 shares edges with 4 Zr, 2 Ti, 5 Ni and 1 Pd, and corners with 4 Ti, 5 Ni and 3 Pd. Through its 5 As, Zr2 shares edges with 4 Zr, 4 Ni and 2 Pd, and corners with 4 Ti and 8 Ni. Through its 5 As, Ti shares edges with 2 Zr, 2 Ti, 5 Ni and 1 Pd, and corners with 8 Zr, 5 Ni and 3 Pd. Through its 4 As, Ni1 shares edges with 3 Zr, 1 Ti and 2 Ni, and corners with 5 Zr, 3 Ti, 6 Ni (Ni–As–Ni 104 to 128°) and 2 Pd. Through its 4 As, Ni2 shares edges with 3 Zr, 2 Ti and 2 Pd, and corners with 3 Zr, 2 Ti and 8 Ni (Ni–As–Ni 101 to 128°). Through its 4 As, Ni3 shares edges with 3 Zr, 2 Ti and 2 Ni, and corners with 5 Zr, 4 Ni (Ni–As–Ni 107 to 121°) and 4 Pd. Through its 4 As, Pd shares edges with 3 Zr, 1 Ti and 2 Ni, and corners with 3 Zr, 3 Ti, 6 Ni and 2 Pd (Pd–As–Pd 97°).", "No lower state came from starting with parallel or opposed spins.", "It has no gap, as the valence and conduction bands overlap, by at least 0.30 eV."]}, "run_times": {"relaxation_and_ground_state": ["The learned potential PET-OMat, first guess at the structure, which DFT may not use (11 atoms): 7 s on 4 vCPUs (Intel Xeon).", "r²SCAN single point, 4 runs (11 atoms): from 18 s (192 k-points, light settings) to 32 s (54 k-points, spin-polarised) on 4 vCPUs (AMD EPYC), summing to 93 s.", "r²SCAN single point, 8 runs: from 12 s (11 atoms, 192 k-points, spin-polarised, light settings) to 36 s (22 atoms, 96 k-points, spin-polarised, light settings) on 16 vCPUs (AMD EPYC), summing to 3.1 min.", "r²SCAN relaxation (11 atoms, 210 k-points, 5 steps): 20 s on 16 vCPUs (AMD EPYC).", "r²SCAN single point with band energies, 3 runs (11 atoms, 252 k-points): from 16 s (bands at 26 k-points) to 63 s (bands at 1,147 k-points) on 16 vCPUs (AMD EPYC), summing to 1.9 min.", "Together these used 92 vCPU-minutes."]}}